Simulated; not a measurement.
{"series": "Splitting the dimer of M(NHMe)4, in the gas", "what_changes": "the central atom, M", "about": "These values are gathered from the members' own records, and the series may have further members that aren't given here. A pair of members is compared in the methods that have both. The methods disagree on it if two put it in opposite orders, each by more than any stated margin, and it's otherwise too close to tell if one is within that margin. Signs are counted likewise. A percentage is null where the mean size is within the margin. Agreement between methods doesn't show that they're right.", "quantities": [{"quantity": "the reaction's enthalpy at 298 K, in kJ/mol", "methods_and_checks": ["Single points, in Gaussian bases, on PBE0-D3(BJ) structures, with shared vibrational and spin–orbit terms. CCSD(T) is in a triple-zeta basis, with MP2's correction to quadruple zeta. A member may never have been made. The check that follows covers only the members that are marked as within it. On 20 measured enthalpies of splitting dimers (halides of Li, Na, K, Al, Ga, In, Sn and Fe, and Al2Me6), ωB97M-V is off by a mean of 5 kJ/mol (3.1%), and passes the marks that were set beforehand."], "members": [{"member": "Ti(NHMe)4", "note": "The dimer is bridged by 3 NHMe.", "ωB97M-V": 110.0, "PBE0-D3(BJ)": 104.2, "r²SCAN-D4": 101.2, "ωB97M(2)": 130.6}, {"member": "Zr(NHMe)4", "note": "The dimer is bridged by 3 NHMe.", "ωB97M-V": 168.6, "PBE0-D3(BJ)": 150.0, "r²SCAN-D4": 146.4, "ωB97M(2)": 174.0}, {"member": "Hf(NHMe)4", "note": "The dimer is bridged by 3 NHMe.", "ωB97M-V": 175.8, "PBE0-D3(BJ)": 155.4, "r²SCAN-D4": 151.5, "ωB97M(2)": 185.9}, {"member": "V(NHMe)4", "note": "The dimer is bridged by 2 NHMe. In ωB97M-V, [V(NHMe)4]2 is a mixture of spins (⟨S²⟩ is 1.04, against 0.00 for a pure singlet), and its energy isn't corrected for that. In ωB97M-V the triplet of [V(NHMe)4]2 is only 0 kJ/mol higher, which is too little to be sure of its spin.", "ωB97M-V": 74.7, "PBE0-D3(BJ)": 68.1, "r²SCAN-D4": 69.6, "ωB97M(2)": 93.7}], "agreement": {"margin": 4.0, "all methods": {"on_each_member's_sign": {"agree": 4, "disagree": 0}, "on_each_pair's_order": {"agree": 6, "disagree": 0}}, "PBE0-D3(BJ) against ωB97M-V": {"on_each_member's_sign": {"agree": 4, "disagree": 0}, "on_each_pair's_order": {"agree": 6, "disagree": 0}, "mean_difference": -12.9, "mean_absolute_difference_as_percent_of_the_mean_size": 9.7, "mean_absolute_difference_in_changes_between_members_as_percent_of_their_mean_size": 15.4}, "r²SCAN-D4 against ωB97M-V": {"on_each_member's_sign": {"agree": 4, "disagree": 0}, "on_each_pair's_order": {"agree": 6, "disagree": 0}, "mean_difference": -15.1, "mean_absolute_difference_as_percent_of_the_mean_size": 11.4, "mean_absolute_difference_in_changes_between_members_as_percent_of_their_mean_size": 19.6}, "ωB97M(2) against ωB97M-V": {"on_each_member's_sign": {"agree": 4, "disagree": 0}, "on_each_pair's_order": {"agree": 6, "disagree": 0}, "mean_difference": 13.8, "mean_absolute_difference_as_percent_of_the_mean_size": 10.4, "mean_absolute_difference_in_changes_between_members_as_percent_of_their_mean_size": 15.1}}}]}